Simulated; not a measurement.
{"formula": "Mn2Al3Si3O11(OH)3", "space_group": "P2_1/m", "property": "relaxed structure and ground state", "method": {"name": "vdW-DF3-opt2", "program": "VASP 6.6.1", "in_general": "The crystal is relaxed with density functional theory in VASP, a plane-wave PAW code, using vdW-DF3-opt2, a nonlocal van der Waals functional, with spin. DFT starts from a learned potential's guess (PET-MAD or PET-OMat) where that lies near the starting structure, and from the starting structure too where the guess goes far. A few collinear magnetic orders are tried wherever a moment survives, and the relaxation keeps the starting symmetry unless such an order lowers it. All this is at 0 K, for perfectly ordered crystals, without zero-point energy, spin–orbit coupling or a Hubbard U. VASP gives the energies, forces and stresses, and our own optimiser moves the atoms and the cell, with the stress corrected for the finite cutoff.", "caveats": ["This functional's exchange is a GGA's, which makes a magnetic insulator's gap far too narrow, or closes it. In our test rev-vdW-DF2 gave NiCl₂ 1.0 eV, where HSE06 gave 4.2.", "This is ideal sursassite. The mineral also holds some Ca, Mg and Fe."]}, "notes": ["This functional's exchange is a GGA's, which makes a magnetic insulator's gap far too narrow, or closes it. In our test rev-vdW-DF2 gave NiCl₂ 1.0 eV, where HSE06 gave 4.2."], "values": {"volume_Å3_per_atom": 9.15, "density_g_per_cm3": 3.65, "formation_energy_eV_per_atom": -2.477, "band_gap_eV": 2.25, "least_direct_gap_eV": 2.25, "magnetic_order": "antiferromagnetic", "net_spin_moment_μB_per_formula_unit": 0.0, "largest_atomic_spin_moment_μB": 4.14}, "structure": {"cell": {"a": 8.662, "b": 5.768, "c": 9.686, "beta": 109.08}, "sites": [["Mn", "2e", 0.2472, 0.25, 0.3285], ["Mn", "2e", 0.3342, 0.25, 0.6878], ["Al", "2a", 0, 0, 0], ["Al", "2b", 0.5, 0, 0], ["Al", "2c", 0, 0, 0.5], ["H", "2e", 0.0554, 0.25, 0.736], ["H", "2e", 0.2108, 0.25, 0.9703], ["H", "2e", 0.4461, 0.25, 0.1781], ["Si", "2e", 0.655, 0.25, 0.4871], ["Si", "2e", 0.707, 0.25, 0.8052], ["Si", "2e", 0.8066, 0.25, 0.1947], ["O", "2e", 0.0591, 0.25, 0.6323], ["O", "2e", 0.0893, 0.25, 0.9233], ["O", "2e", 0.4106, 0.25, 0.0671], ["O", "2e", 0.4907, 0.25, 0.349], ["O", "2e", 0.5722, 0.25, 0.8941], ["O", "2e", 0.5876, 0.25, 0.6313], ["O", "2e", 0.9105, 0.25, 0.0801], ["O", "2e", 0.9511, 0.25, 0.3605], ["O", "4f", 0.1845, 0.5147, 0.1702], ["O", "4f", 0.2291, 0.5124, 0.5009], ["O", "4f", 0.3095, 0.5208, 0.8309]], "relaxed_in": "vdW-DF3-opt2", "starting_structure": "a measured one from the Crystallography Open Database", "before_relaxation": {"space_group": "P2_1/m", "cell": {"a": 8.709, "b": 5.794, "c": 9.779, "beta": 108.95}, "sites": [["Mn", "2e", 0.2283, 0.25, 0.3252], ["Mn", "2e", 0.33, 0.25, 0.6869], ["Al", "2a", 0, 0, 0], ["Al", "2b", 0.5, 0, 0], ["Al", "2c", 0, 0, 0.5], ["H", "2e", 0.06, 0.25, 0.731], ["H", "2e", 0.2068, 0.25, 0.966], ["H", "2e", 0.44, 0.25, 0.176], ["Si", "2e", 0.6545, 0.25, 0.4941], ["Si", "2e", 0.7065, 0.25, 0.8067], ["Si", "2e", 0.8072, 0.25, 0.1917], ["O", "2e", 0.0627, 0.25, 0.631], ["O", "2e", 0.0879, 0.25, 0.9272], ["O", "2e", 0.4152, 0.25, 0.0706], ["O", "2e", 0.4888, 0.25, 0.3565], ["O", "2e", 0.5714, 0.25, 0.8935], ["O", "2e", 0.5893, 0.25, 0.6366], ["O", "2e", 0.9141, 0.25, 0.0807], ["O", "2e", 0.9487, 0.25, 0.3515], ["O", "4f", 0.1858, 0.5177, 0.1668], ["O", "4f", 0.2399, 0.5132, 0.4995], ["O", "4f", 0.3093, 0.5246, 0.837]]}}, "measured": ["The calculation began from the structure of COD 9013690 (Nagashima et al., American Mineralogist, 2009, doi:10.2138/am.2009.3223)."], "notes_on_the_results": {"notes": ["Relaxed Mn₂Al₃Si₃O₁₁(OH)₃: space group P2_1/m, 50 atoms in the primitive cell, 9.15 Å³ per atom, 3.65 g/cm³", "Neighbours: Mn1 has 6 O (5 at 2.05 to 2.30 and 1 at 2.68 Å) [MnO₆ octahedron, uneven bonds, angles 68 to 104°; 3 more O at 3.12 to 3.19 Å]. Mn2 has 7 O at 2.15 to 2.43 Å. Al1 and Al2 have 6 O at 1.85 to 1.99 Å [AlO₆ octahedron, angles 82 to 98°]. Al3 has 6 O (2 at 1.89, 2 at 1.93 and 2 at 1.98 Å) [AlO₆ octahedron, angles 82 to 98°]. H1, H2 and H3 have 1 O at 1.00 to 1.02 Å, and face 1 O at 1.57 to 1.74 Å (O–H···O 169 to 177°). Si1, Si2 and Si3 have 4 O at 1.60 to 1.68 Å [SiO₄ tetrahedron, angles 102 to 114°]. O1 has 1 H at 1.01 Å, 2 Al at 1.89 Å (Al–O–Al 100°) and 1 Mn at 2.27 Å. O2 and O3 have 1 H at 1.00 to 1.02 Å and 2 Al at 1.85 to 1.90 Å (Al–O–Al 99 to 102°). O4 has 1 H at 1.57 Å on another atom, 1 Si at 1.60 Å and 1 Mn at 2.05 Å (Si–O–Mn 133°). O5 has 1 Si at 1.66 Å, 2 Al at 1.99 Å and 1 Mn at 2.36 Å. O6 has 2 Si at 1.66 and 1.68 Å (125° apart) and 1 Mn at 2.43 Å. O7 has 1 Si at 1.64 Å and 2 Al at 1.92 Å. O8 has 1 Si at 1.68 Å, 2 Al at 1.93 Å and 1 Mn at 2.68 Å. O9 and O11 have 1 Si at 1.62 to 1.63 Å, 1 Al at 1.89 to 1.91 Å and 1 Mn at 2.11 to 2.15 Å. O10 has 1 Si at 1.68 Å, 1 Al at 1.98 Å (Si–O–Al 127°) and 2 Mn at 2.30 and 2.31 Å. The shortest Al–Al distance is 2.88 Å, Si–Si 2.96 Å, Al–Si 2.99 Å, Mn–Si 3.05 Å, Mn–Al 3.21 Å and Mn–Mn 3.31 Å.", "Formation energy: −2.477 eV per atom, from antiferromagnetic fcc Mn (space group Fm-3m, not its usual form), fcc Al (space group Fm-3m), H₂ molecules, Si (space group Fd-3m) and O₂ molecules.", "Magnetism: antiferromagnetic, with no net moment. Spins are opposed in all of the Mn1–Mn2 pairs at 3.31 Å and in none at 4.68 Å. The spins form alternating (001) layers, 3.3 to 5.9 Å apart. The moments within atomic spheres, whose radii are about 0.4 of each atom's shortest bond and so grow with it, are Mn1 ±4.03, Mn2 ±4.14, O4 ±0.05, O9 ±0.03, O11 ±0.04 μB. A doubled cell would be over our limit of 80 atoms, so spins that are one cell apart were parallel in every start.", "This is the lowest state found from four collinear starts. On the structure relaxed from parallel spins, rougher runs with fewer k-points give the states these energies in meV per Mn, by the share of Mn1–Mn2 pairs that are opposed: this order (all at 3.31 Å and none at 4.68 Å), −10.1; all at 3.31 Å and all at 4.68 Å, −8.2; none at 3.31 Å and all at 4.68 Å, −4.7; parallel, 0. With the full k-points, and relaxed only where that promised a gain, this state lies 10.1 meV per Mn below parallel spins. Relaxing this order promised next to no gain, so its structure is the one to which the parallel start relaxed.", "Band gap (vdW-DF3-opt2): 2.25 eV, direct, at the zone-boundary point k = (0.5, 0, 0). The conduction bands are as low at the zone-boundary point k = (0, 0, 0.5), to within 0.01 eV. Here k is in the reciprocal axes of the conventional cell."]}, "run_times": {"this_calculation": ["The learned potential PET-OMat, first guess at the structure, which DFT may not use (50 atoms): 17 s on 4 vCPUs (AMD EPYC).", "VASP, vdW-DF3-opt2 single point, 8 runs (50 atoms, spin-polarised): from 2.0 min (12 k-points, light settings) to 13 min (48 k-points) on 32 vCPUs, summing to 46 min.", "The learned potential PET-OMat, finite-difference Hessian to precondition DFT's relaxation (50 atoms): 20 s on 4 vCPUs (AMD EPYC).", "VASP, vdW-DF3-opt2 relaxation (50 atoms, 12 k-points, spin-polarised, 4 steps): 10 min on 32 vCPUs (Intel Xeon).", "VASP, vdW-DF3-opt2 single point with band energies (50 atoms, 48 k-points, bands at 108 k-points, spin-polarised): 56 min on 32 vCPUs (AMD EPYC).", "Together these used 60 vCPU-hours."]}}